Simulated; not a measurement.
{"property": "adsorption energy", "adsorbate": "F", "adsorbate_name": "fluorine atom", "adsorbate_formula": "F", "surface": "bare cubic TaN(100), distorted", "series": ["Adsorption of single atoms on bare cubic TaN(100), distorted, changing the element", "Adsorption of the radicals CH3, NH2, OH and F on bare cubic TaN(100), distorted, changing the element", "Adsorption of F on the bare (100) faces of cubic nitrides and carbides, changing the compound"], "definition": "The energy of the slab with one adsorbate, less those of the relaxed clean slab and the free adsorbate, so that a negative one means binding. It has no zero-point, thermal or spin–orbit term.", "method": "Plane-wave PAW DFT, with a dipole correction and Gaussian smearing of 0.2 eV, extrapolated to none. r²SCAN+rVV10 relaxed the slabs at a cutoff of 570 eV with a Γ-centred 3×3 mesh. rev-vdW-DF2, vdW-DF2 and RPBE each relaxed the lowest structure and its references again, with no search of its own (so a looser form may be lower in it) and with the slab scaled to its own lattice, at 510 eV (570 for vdW-DF2). The free adsorbate is in a box, at Γ with 0.01 eV of smearing. The DFT code's cutoffs are the middle of a smooth edge, and its single points have its search for lower electronic states. The slab's runs have no spin, and that with the adsorbate was tested for a magnetic state.", "slab": "The slab was cut from the bulk crystal, with 3 atomic layers. The lowest is held at the bulk's places. The best arrangements from annealing with the learned potential PET-MAD-S were at most 0.01 eV lower in DFT. Its cell has 48 Ta and 48 N, and one adsorbate on one side, which is 0.65 per nm².", "search": "The learned potential PET-MAD with D3 and another learned potential proposed poses from 128 starts and 28 further moves. DFT took a few steps in 3 trials, and went on to relax 2. The search didn't look for reactions with the surface or for sites beneath it, which may lie lower. Starts were put in contact, so a barrier may lie between the gas and a structure here.", "known_errors": "Against 5 measured energies of small molecules on RuO₂, IrO₂ and TiN, r²SCAN+rVV10 failed our check. It missed them by 0.47 eV on average (41% of their mean), mostly binding too strongly. The other methods' errors in the energies were 31% in rev-vdW-DF2, 17% in vdW-DF2 and 36% in RPBE. None of those adsorbates had F. Against the RPA on its own structures, on Cu, Ru, Mo and TiN, r²SCAN+rVV10 bound molecules more strongly by 0.42 eV on average (44%, in 38 cases), and atoms and radicals by 0.45 eV (12%, in 17). rev-vdW-DF2 did so by 21% and 13%. In 70 random cases, two searches that were at least as thorough as this one differed by over 0.05 eV in five (by up to 1.2 eV, or about 50%), and in a sixth only one of them found a minimum with the molecule whole. So a lower structure is missed in a few per cent or more. In 25 cases, 1.3 to 2 times the area moved the energy by 0.02 eV on average (1%), and 0.19 at most. On ten metallic faces two more held layers moved CO's and O's energies by 0.06 eV on average (2%), and by 0.13 at most. ", "notes": ["Real cubic TaN has vacancies. This perfect, thin slab distorts, which lifts one top N in four and lowers the energy by about 0.17 eV for each top Ta. That pattern is this cell's, not a measured one, and an adsorbate can change it.", "The energies here count from a higher, metastable form."], "doubts": ["Some of these results are doubtful; see the notes after them."], "adsorption_energy_eV": {"r²SCAN+rVV10": -5.93, "rev-vdW-DF2": -5.93, "vdW-DF2": -5.78, "RPBE": -5.51}, "agreement": "The 4 functionals agree on the sign. They span 0.42 eV, or 7% of r²SCAN+rVV10's value.", "the_same_from_half_of_F2_eV": {"r²SCAN+rVV10": -5.07, "rev-vdW-DF2": -4.75, "vdW-DF2": -4.87, "RPBE": -4.53}, "in_r²SCAN+rVV10": {"geometry": {"about": "A bond here is a distance within 0.4 Å of the sum of two covalent radii, or 0.3 Å with H.", "binding": "It is bonded to 1 Ta of the surface.", "bonds_to_the_surface": {"adsorbate F to surface Ta (which had 5 N among its neighbours)": {"ang": [1.91], "bond_index_ICOBI": [0.72]}}, "height_of_its_lowest_F_over_the_outermost_N_ang": 1.97, "largest_move_in_the_slab_but_for_H_ang": {"N": 0.6}, "shortest_distance_to_its_periodic_images_ang": 12.41}, "parts_of_the_energy_eV": {"straining_the_slab": 0.33, "joining_the_two_in_those_shapes": -6.26}, "rVV10's_term_within_the_whole_eV": -0.06, "bader_charges_e": {"net_on_the_adsorbate's_atoms": -0.71, "at_its_closest_bonds_before_and_after": {"surface Ta (which had 5 N among its neighbours)": [1.82, 2.22]}}, "work_function_clean_and_covered_eV": [3.35, 3.62], "d_band_centre_of_the_clean_site_from_the_fermi_level_eV": {"Ta": 0.56}, "moments_muB": {"free_adsorbate": 1.0, "clean_slab": 0.0, "slab_with_the_adsorbate": 0.0, "of_which_on_the_adsorbate_by_hirshfeld": 0.0}, "vibrations": {"about": "Harmonic and unscaled. The slab is fixed. Modes against the surface are rough, and those under 100 cm⁻¹ aren't listed.", "adsorbed_per_cm": [561, 172, 159], "change_of_zero_point_energy_on_adsorption_eV": 0.06}, "structure": {"about": "In Å, from the slab's nearest atom, with z along the outward normal.", "cell_ang": [[12.409, 0.0, 0.0], [0.0, 12.409, 0.0], [0.0, 0.0, 22.0]], "adsorbate": ["F -0.17 -0.03 1.90"], "nearest_atoms_of_the_slab": ["Ta 0.00 0.00 0.00", "N 1.58 1.50 0.27", "N -1.66 1.47 -0.11", "N 1.45 -1.67 0.09", "N -1.65 -1.65 -0.10", "Ta 0.02 2.89 -0.21", "Ta 2.92 -0.09 -0.21", "Ta -3.31 -0.21 -0.19", "Ta 0.05 -3.33 -0.19", "N -0.08 -0.25 -2.28"]}}, "as_the_other_functionals_relaxed_it": {"rev-vdW-DF2": {"lattice_longer_by_percent": 0.4, "bond_from_its_F_to_Ta_ang": 1.93}, "vdW-DF2": {"lattice_longer_by_percent": 2.9, "bond_from_its_F_to_Ta_ang": 1.95, "clean_slab's_largest_move_from_r²SCAN+rVV10's_scaled_one_ang": 0.7, "note": "Relaxed again without the adsorbate, its slab ended 0.05 eV below its first form in this functional, and its energies count from that lower one."}, "RPBE": {"lattice_longer_by_percent": 1.2, "bond_from_its_F_to_Ta_ang": 1.94}}, "orbital_levels_from_the_vacuum_eV": {"about": "An empty level within 1.2 eV of the vacuum is left out.", "r²SCAN+rVV10": {"free_adsorbate": {"highest_filled": -10.74, "lowest_empty": -8.07}}}, "notes_on_the_results": {"doubts": ["An atom of the slab more than 5 Å from the adsorbate moved by 0.6 Å, so the value may depend on the size of the cell."]}, "runs_below": "They are those on the slab with its adsorbate, and any that ran out of memory. The references' had like inputs, and are left out with their warnings. The first steps were stopped after six on purpose, which the DFT code can call a failure.", "run_times": ["run in the DFT code that needed more memory, 12 runs: 126 to 418 s each on 8 vCPUs (AMD EPYC, Intel Xeon).", "relaxations with a learned potential, and not DFT, 2 runs (97 atoms): 1 to 10 s each on one shared H100.", "anneals by molecular dynamics, and relaxations with a learned potential, and not DFT (97 atoms): 26 s on one shared H100.", "search for poses with the learned potential PET-MAD-S 1.6.0 and D3 (97 atoms): 317 s on 16 vCPUs (AMD EPYC).", "r²SCAN+rVV10 first steps from several poses in the DFT code (97 atoms): 765 s on 16 vCPUs (AMD EPYC).", "r²SCAN+rVV10 relaxation, 2 runs (97 atoms): 249 to 547 s each on 16 vCPUs (AMD EPYC).", "r²SCAN+rVV10 forces at displaced structures, for vibrations, in the DFT code (97 atoms): 771 s on 16 vCPUs (AMD EPYC).", "run in the DFT code that needed more memory: 1,001 s on 16 vCPUs (AMD EPYC).", "r²SCAN+rVV10 single point (97 atoms): 3,339 s on 32 vCPUs (AMD EPYC).", "rev-vdW-DF2 relaxation (97 atoms): 229 s on 16 vCPUs (AMD EPYC).", "rev-vdW-DF2 single point (97 atoms): 75 s on 16 vCPUs (AMD EPYC).", "vdW-DF2 relaxation (97 atoms): 310 s on 16 vCPUs (AMD EPYC).", "vdW-DF2 single point (97 atoms): 97 s on 16 vCPUs (AMD EPYC).", "RPBE relaxation (97 atoms): 389 s on 8 vCPUs (AMD EPYC).", "RPBE single point (97 atoms): 77 s on 16 vCPUs (AMD EPYC)."]}